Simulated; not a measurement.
{"series": "Responses to fields and strains: ZrO2 with 2 La on cation sites, 2 X on cation sites and 2 anion vacancies, in a cell of 32 formula units, stress-free", "what_changes": "the element X", "about": "These values are gathered from the members' own records, and the series may have further members that aren't given here. A pair of members is compared in the methods that have both. The methods disagree on it if two put it in opposite orders, each by more than any stated margin, and it's otherwise too close to tell if one is within that margin. Signs are counted likewise. A percentage is null where the mean size is within the margin. Agreement between methods doesn't show that they're right.", "quantities": [{"quantity": "the polar phase's mean static permittivity", "methods_and_checks": ["DFT, for one domain at 0 K, from structures that the learned potential PET-MAD proposed. Each functional has its own relaxations. Against measurements, the static permittivity of stress-free cells in r²SCAN+rVV10 had errors of −31 to +145% (8 values) in HfO2 and its alloys and −11 to +27% (6 values) in ZrO2 and its alloys."], "members": [{"member": "Al", "note": "In every method the polar cell lies 28 to 32% of the way from the pure phase to the tetragonal phase, so its piezoelectric constants can be far from an undistorted one's. The polar phase's ions don't respond linearly to fields of ±1 MV/cm in r²SCAN+rVV10, so its linear values may hold only for much smaller ones.", "r²SCAN+rVV10": 32.9, "r²SCAN": 35.1, "PBEsol": 35.6, "HSE06": 34.4}, {"member": "Y", "note": "In every method the polar cell lies 29 to 31% of the way from the pure phase to the tetragonal phase, so its piezoelectric constants can be far from an undistorted one's. The polar phase's ions don't respond linearly to fields of ±1 MV/cm in r²SCAN+rVV10, so its linear values may hold only for much smaller ones.", "r²SCAN+rVV10": 31.0, "r²SCAN": 29.7, "PBEsol": 33.0, "HSE06": 28.3}, {"member": "Gd", "note": "In every method the polar cell lies 30 to 31% of the way from the pure phase to the tetragonal phase, so its piezoelectric constants can be far from an undistorted one's. The polar phase's ions don't respond linearly to fields of ±1 MV/cm in r²SCAN+rVV10, so its linear values may hold only for much smaller ones.", "r²SCAN+rVV10": 30.7, "r²SCAN": 29.2, "PBEsol": 32.3, "HSE06": 27.7}, {"member": "Ga", "note": "In every method the polar cell lies 38 to 40% of the way from the pure phase to the tetragonal phase, so its piezoelectric constants can be far from an undistorted one's. The polar phase's ions don't respond linearly to fields of ±1 MV/cm in r²SCAN+rVV10, so its linear values may hold only for much smaller ones.", "r²SCAN+rVV10": 38.0, "r²SCAN": 34.8, "PBEsol": 40.6, "HSE06": 31.4}, {"member": "Sc", "note": "Its own record lists a doubt. Of two searches for the stress-free polar phase, before any neutral vacancy was added, the less distorted cell was kept, which lay 11% of the way to another phase or variant. The other, at 34%, was 7 meV per formula unit lower in r²SCAN+rVV10.", "r²SCAN+rVV10": 26.1, "r²SCAN": 26.9, "PBEsol": 27.4, "LDA": 26.3, "HSE06": 25.9}], "agreement": {"margin": 0.3, "all methods": {"on_each_member's_sign": {"agree": 5, "disagree": 0}, "on_each_pair's_order": {"agree": 8, "disagree": 1, "too_close_to_tell": 1}}, "r²SCAN against r²SCAN+rVV10": {"on_each_member's_sign": {"agree": 5, "disagree": 0}, "on_each_pair's_order": {"agree": 8, "disagree": 0, "too_close_to_tell": 2}, "mean_difference": -0.6, "mean_absolute_difference_as_percent_of_the_mean_size": 5.7, "mean_absolute_difference_in_changes_between_members_as_percent_of_their_mean_size": 50.4}, "PBEsol against r²SCAN+rVV10": {"on_each_member's_sign": {"agree": 5, "disagree": 0}, "on_each_pair's_order": {"agree": 9, "disagree": 0, "too_close_to_tell": 1}, "mean_difference": 2.04, "mean_absolute_difference_as_percent_of_the_mean_size": 6.4, "mean_absolute_difference_in_changes_between_members_as_percent_of_their_mean_size": 14.6}, "HSE06 against r²SCAN+rVV10": {"on_each_member's_sign": {"agree": 5, "disagree": 0}, "on_each_pair's_order": {"agree": 8, "disagree": 1, "too_close_to_tell": 1}, "mean_difference": -2.2, "mean_absolute_difference_as_percent_of_the_mean_size": 8.8, "mean_absolute_difference_in_changes_between_members_as_percent_of_their_mean_size": 73.1}}}, {"quantity": "the polar phase's e33, in C/m²", "methods_and_checks": ["DFT, for one domain at 0 K, from structures that the learned potential PET-MAD proposed. Each functional has its own relaxations. Signs are for an axis along the polarisation, as counted from the fluorite structure. This quantity wasn't checked against measurements in HfO2 or ZrO2."], "members": [{"member": "Al", "note": "In every method the polar cell lies 28 to 32% of the way from the pure phase to the tetragonal phase, so its piezoelectric constants can be far from an undistorted one's. The polar phase's ions don't respond linearly to fields of ±1 MV/cm in r²SCAN+rVV10, so its linear values may hold only for much smaller ones.", "r²SCAN": -1.39, "PBEsol": -1.5, "HSE06": -1.15}, {"member": "Y", "note": "In every method the polar cell lies 29 to 31% of the way from the pure phase to the tetragonal phase, so its piezoelectric constants can be far from an undistorted one's. The polar phase's ions don't respond linearly to fields of ±1 MV/cm in r²SCAN+rVV10, so its linear values may hold only for much smaller ones.", "r²SCAN": -0.33, "PBEsol": 0.11}, {"member": "Gd", "note": "In every method the polar cell lies 30 to 31% of the way from the pure phase to the tetragonal phase, so its piezoelectric constants can be far from an undistorted one's. The polar phase's ions don't respond linearly to fields of ±1 MV/cm in r²SCAN+rVV10, so its linear values may hold only for much smaller ones.", "r²SCAN": -0.19, "PBEsol": 0.31, "HSE06": -0.09}, {"member": "Ga", "note": "In every method the polar cell lies 38 to 40% of the way from the pure phase to the tetragonal phase, so its piezoelectric constants can be far from an undistorted one's. The polar phase's ions don't respond linearly to fields of ±1 MV/cm in r²SCAN+rVV10, so its linear values may hold only for much smaller ones.", "r²SCAN": -0.83, "PBEsol": -0.98, "HSE06": -0.86}, {"member": "Sc", "note": "Its own record lists a doubt. Of two searches for the stress-free polar phase, before any neutral vacancy was added, the less distorted cell was kept, which lay 11% of the way to another phase or variant. The other, at 34%, was 7 meV per formula unit lower in r²SCAN+rVV10.", "r²SCAN": -1.26, "PBEsol": -1.28, "LDA": -1.5, "HSE06": -1.18}]}, {"quantity": "the polar phase's d33 with its plane clamped, in pm/V", "methods_and_checks": ["DFT, for one domain at 0 K, from structures that the learned potential PET-MAD proposed. Each functional has its own relaxations. Signs are for an axis along the polarisation, as counted from the fluorite structure. This quantity wasn't checked against measurements in HfO2 or ZrO2."], "members": [{"member": "Al", "note": "In every method the polar cell lies 28 to 32% of the way from the pure phase to the tetragonal phase, so its piezoelectric constants can be far from an undistorted one's. The polar phase's ions don't respond linearly to fields of ±1 MV/cm in r²SCAN+rVV10, so its linear values may hold only for much smaller ones.", "r²SCAN": -3.52, "PBEsol": -4.15, "HSE06": -2.63}, {"member": "Y", "note": "In every method the polar cell lies 29 to 31% of the way from the pure phase to the tetragonal phase, so its piezoelectric constants can be far from an undistorted one's. The polar phase's ions don't respond linearly to fields of ±1 MV/cm in r²SCAN+rVV10, so its linear values may hold only for much smaller ones.", "r²SCAN": -0.25, "PBEsol": 2.09}, {"member": "Gd", "note": "In every method the polar cell lies 30 to 31% of the way from the pure phase to the tetragonal phase, so its piezoelectric constants can be far from an undistorted one's. The polar phase's softest strain has a modulus of 27 GPa in r²SCAN+rVV10, 43 GPa in r²SCAN, 26 GPa in PBEsol and 45 GPa in HSE06, so the constants d that involve it are uncertain. The polar phase's ions don't respond linearly to fields of ±1 MV/cm in r²SCAN+rVV10, so its linear values may hold only for much smaller ones.", "r²SCAN": 0.2, "PBEsol": 3.0, "HSE06": 0.39}, {"member": "Ga", "note": "In every method the polar cell lies 38 to 40% of the way from the pure phase to the tetragonal phase, so its piezoelectric constants can be far from an undistorted one's. The polar phase's ions don't respond linearly to fields of ±1 MV/cm in r²SCAN+rVV10, so its linear values may hold only for much smaller ones.", "r²SCAN": -1.92, "PBEsol": -2.33, "HSE06": -2.1}, {"member": "Sc", "note": "Its own record lists a doubt. Of two searches for the stress-free polar phase, before any neutral vacancy was added, the less distorted cell was kept, which lay 11% of the way to another phase or variant. The other, at 34%, was 7 meV per formula unit lower in r²SCAN+rVV10.", "r²SCAN": -3.59, "PBEsol": -3.76, "LDA": -4.19, "HSE06": -3.26}]}, {"quantity": "the tetragonal phase's mean static permittivity", "methods_and_checks": ["DFT, for one domain at 0 K, from structures that the learned potential PET-MAD proposed. Each functional has its own relaxations. Against measurements, the static permittivity of stress-free cells in r²SCAN+rVV10 had errors of −31 to +145% (8 values) in HfO2 and its alloys and −11 to +27% (6 values) in ZrO2 and its alloys."], "members": [{"member": "Al", "note": "In every method the tetragonal cell has distorted with the cell's own period, and only 33 to 43% of the Hf and Zr that could have eight bonds keep them. That can halve its permittivity.", "r²SCAN+rVV10": 27.7, "r²SCAN": 28.6, "PBEsol": 29.4, "LDA": 27.7, "HSE06": 27.6}, {"member": "Y", "note": "In r²SCAN the tetragonal cell has distorted with the cell's own period, and only 76% of the Hf and Zr that could have eight bonds keep them. That can halve its permittivity.", "r²SCAN+rVV10": 34.8, "r²SCAN": 40.8, "PBEsol": 36.7, "LDA": 32.3, "HSE06": 37.6}, {"member": "Gd", "r²SCAN+rVV10": 35.3, "r²SCAN": 45.1, "PBEsol": 37.2, "LDA": 32.3, "HSE06": 41.4}, {"member": "Ga", "note": "In every method the tetragonal cell has distorted with the cell's own period, and only 62 to 71% of the Hf and Zr that could have eight bonds keep them. That can halve its permittivity.", "r²SCAN+rVV10": 31.0, "r²SCAN": 31.3, "PBEsol": 33.3, "LDA": 29.8, "HSE06": 29.9}, {"member": "Sc", "note": "In every method the tetragonal cell has distorted with the cell's own period, and only 43 to 71% of the Hf and Zr that could have eight bonds keep them. That can halve its permittivity. In r²SCAN+rVV10 the tetragonal cell would deform if it were wholly free, so its permittivity is only that of a held cell. The other methods weren't tested for that. The tetragonal phase's atoms moved further after its cell was relaxed, which leaves a stress of 0.4 GPa in PBEsol.", "PBEsol": 45.8, "LDA": 47.6, "HSE06": 32.4}]}, {"quantity": "the monoclinic phase's mean static permittivity", "methods_and_checks": ["DFT, for one domain at 0 K, from structures that the learned potential PET-MAD proposed. Each functional has its own relaxations. Against measurements, the static permittivity of stress-free cells in r²SCAN+rVV10 had errors of −31 to +145% (8 values) in HfO2 and its alloys and −11 to +27% (6 values) in ZrO2 and its alloys."], "members": [{"member": "Al", "r²SCAN+rVV10": 20.3, "r²SCAN": 20.9, "PBEsol": 21.3, "LDA": 19.9, "HSE06": 19.8}, {"member": "Y", "r²SCAN+rVV10": 20.6, "r²SCAN": 20.9, "PBEsol": 21.2, "LDA": 20.0, "HSE06": 20.0}, {"member": "Gd", "r²SCAN+rVV10": 20.7, "r²SCAN": 21.1, "PBEsol": 21.4, "LDA": 20.1, "HSE06": 20.2}, {"member": "Ga", "r²SCAN+rVV10": 22.4, "r²SCAN": 22.1, "PBEsol": 22.0, "LDA": 21.6, "HSE06": 20.4}, {"member": "Sc", "r²SCAN+rVV10": 20.7, "r²SCAN": 20.6, "PBEsol": 20.9, "LDA": 20.0, "HSE06": 19.7}], "agreement": {"margin": 0.2, "all methods": {"on_each_member's_sign": {"agree": 5, "disagree": 0}, "on_each_pair's_order": {"agree": 3, "disagree": 1, "too_close_to_tell": 6}}, "r²SCAN against r²SCAN+rVV10": {"on_each_member's_sign": {"agree": 5, "disagree": 0}, "on_each_pair's_order": {"agree": 4, "disagree": 1, "too_close_to_tell": 5}, "mean_absolute_difference_as_percent_of_the_mean_size": 1.6, "mean_absolute_difference_in_changes_between_members_as_percent_of_their_mean_size": 53.5}, "PBEsol against r²SCAN+rVV10": {"on_each_member's_sign": {"agree": 5, "disagree": 0}, "on_each_pair's_order": {"agree": 4, "disagree": 1, "too_close_to_tell": 5}, "mean_difference": 0.42, "mean_absolute_difference_as_percent_of_the_mean_size": 2.8, "mean_absolute_difference_in_changes_between_members_as_percent_of_their_mean_size": 76.7}, "LDA against r²SCAN+rVV10": {"on_each_member's_sign": {"agree": 5, "disagree": 0}, "on_each_pair's_order": {"agree": 4, "disagree": 0, "too_close_to_tell": 6}, "mean_difference": -0.62, "mean_absolute_difference_as_percent_of_the_mean_size": 3.0, "mean_absolute_difference_in_changes_between_members_as_percent_of_their_mean_size": 20.9}, "HSE06 against r²SCAN+rVV10": {"on_each_member's_sign": {"agree": 5, "disagree": 0}, "on_each_pair's_order": {"agree": 4, "disagree": 0, "too_close_to_tell": 6}, "mean_difference": -0.92, "mean_absolute_difference_as_percent_of_the_mean_size": 4.4, "mean_absolute_difference_in_changes_between_members_as_percent_of_their_mean_size": 81.4}}}]}